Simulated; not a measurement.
{"material": "amorphous Ge₃₁Sb₂₃As₈Te₃₈", "family": "selector and phase-change alloys", "design": {"base": "Te", "second": "Ge", "second_percent": 31, "third": "Sb", "third_percent": 23, "fourth": "As", "fourth_percent": 8}, "nominal_atomic_percent": {"As": 8.0, "Ge": 31.0, "Sb": 23.0, "Te": 38.0}, "method": "One cell of this glass, which learned potentials quenched from the melt and DFT then relaxed. One cell's values scatter about the glass's. The melts were cooled under a load, which was chosen to bring six trial glasses near their measured densities. So fast a quench leaves more disorder than a real glass has, and the composition may really crystallise or unmix. The cells were relaxed in r²SCAN+rVV10 at one k-point, without spin, first by VASP and then more tightly by our DFT code, which moved this cell's atoms by up to 1.63 Å. The density, the neighbours, the spectrum and HSE06's levels are our DFT code's, of the cells as it left them. The moduli, the formation energy and any dielectric constant are VASP's, of the cells as VASP had left them. A cell counts as relaxed if no force is over 0.15 eV/Å. A learned potential proposes how the ions follow a strain or a field, and directions in which it slides are pinned. That can leave one cell's modulus a fifth too high. The moduli are Voigt's averages, an upper bound. Neighbours are counted within 0.4 Å of the sum of their covalent radii but not across four-membered rings, and their means are over the atoms. The mean bond length averages each kind of bond's median. The formation energy is from the elements' crystals and molecules, whose runs had their own cutoff and k-meshes, with no correction. The electrons' responses are plain r²SCAN's. The spectrum is our DFT code's, of independent electrons on a 2×2×2 mesh, with the empty bands raised by HSE06's shift. Tauc's line is fitted where α is 100,000 to 400,000 per cm. The index is at 1550 nm, from that spectrum alone. The index leaves out the defects' absorption, below the Tauc gap or under 0.25 eV in r²SCAN. A nearly gapless cell's index can be a fifth from the others'. In plain r²SCAN this cell's gap is 0.37 eV at Γ, but 0.24 eV on the spectrum's mesh, so a gap at Γ overstates its band gap.", "check_against_measurements": {"summary": "Against measurements on chalcogenide films and glasses, this method's mean error, and its root-mean-square error in a change, were: density 3% low and 4% (32 cases, and 1 with no value); Young's modulus 14% low and 20% (32 cases); index 7% high and 11% (18 cases); dielectric constant κ 4% high and 24% (8 cases, and 2 with no value); Tauc gap 22% low and 29% (27 cases). Over amorphous materials of all sorts, they were 1% high and 2% for 50 bond lengths, and 1% high and 13% for 53 coordination numbers. Between like materials the Tauc gap did no better than predicting no change. There were too few cases to judge dielectric constant κ. No formation energy or thermal conductivity was compared. The check didn't have our DFT code's relaxation, spectra and levels, so the errors with those are untested.", "properties": {"density": {"bar": "met", "least_change_taken_as_resolved": "10%"}, "Young's modulus": {"bar": "missed, with an error in a change of 20%, against a bar of 13% and 44% for predicting no change", "least_change_taken_as_resolved": "22%"}, "refractive index": {"bar": "missed, with an error in a change of 11%, against a bar of 3.5% and 22% for predicting no change", "least_change_taken_as_resolved": "13%"}, "mean bond length": {"bar": "missed, with an error in a change of 2.7% among films, against a bar of 2% and 22% for predicting no change", "least_change_taken_as_resolved": "4%"}, "mean coordination number": {"bar": "missed, with an error in a change of 13% (15% among films), against a bar of 10% and 69% for predicting no change", "least_change_taken_as_resolved": "17%"}}, "failed": {"Tauc gap, between like materials": "an error in a change of 29%, against a bar of 9% and 24% for predicting no change"}}, "atoms_in_the_cell": {"As": 8, "Ge": 30, "Sb": 22, "Te": 37}, "density_g_per_cm3": 5.594, "youngs_modulus_gpa": null, "mean_coordination": 2.99, "mean_bond_length_angstrom": 2.707, "formation_energy_ev_per_atom": 0.074, "refractive_index": 4.986, "tauc_gap_ev": 0.436, "bulk_modulus_gpa": null, "shear_modulus_gpa": null, "hse06_gap_between_levels_at_gamma_ev": 0.579, "failures": ["It gave no response to a field. As VASP had left it, its gap in r²SCAN is under 0.25 eV, which is too narrow for a finite field."], "structure_from_the_learned_potential": {"cubic_cell_side_angstrom": 14.324, "positions_angstrom": {"As": [[3.103, 1.306, 1.335], [8.457, 7.397, 5.171], [12.528, 11.166, 0.464], [7.078, 8.088, 13.664], [8.698, 2.906, 10.252], [5.046, 10.627, 6.402], [6.454, 6.871, 1.437], [8.657, 11.273, 4.852]], "Ge": [[9.968, 5.486, 4.678], [2.181, 5.665, 14.077], [13.627, 7.423, 11.782], [8.231, 10.353, 11.434], [3.204, 8.006, 13.564], [0.834, 1.924, 1.923], [7.742, 4.836, 0.948], [10.095, 9.223, 5.345], [7.48, 13.948, 9.936], [9.957, 0.278, 2.965], [12.079, 11.333, 2.896], [10.571, 9.825, 0.016], [7.011, 10.861, 7.912], [5.273, 13.971, 6.698], [11.552, 12.199, 6.44], [9.341, 4.087, 2.681], [1.646, 0.822, 5.331], [3.641, 13.149, 1.391], [9.752, 12.174, 2.857], [11.458, 0.824, 1.081], [13.632, 3.733, 10.311], [2.918, 12.295, 11.569], [9.078, 12.293, 7.324], [0.248, 1.09, 7.469], [4.517, 7.741, 2.892], [3.52, 3.568, 8.679], [13.73, 14.307, 1.795], [6.704, 3.556, 6.568], [1.5, 6.858, 8.727], [9.871, 3.204, 12.478]], "Sb": [[13.547, 13.276, 4.227], [3.35, 8.744, 9.046], [10.596, 13.823, 13.167], [8.078, 8.514, 2.748], [14.132, 9.661, 6.539], [2.682, 1.684, 13.072], [7.724, 5.349, 10.37], [6.055, 11.025, 3.976], [4.27, 8.066, 6.38], [0.214, 9.42, 0.784], [1.833, 8.492, 4.859], [4.293, 3.509, 3.114], [1.439, 10.855, 8.624], [8.34, 1.137, 13.772], [12.306, 8.76, 3.847], [2.779, 12.44, 6.668], [5.914, 2.92, 0.799], [6.706, 1.616, 11.47], [9.825, 6.231, 8.583], [8.982, 6.145, 13.336], [11.046, 1.214, 9.007], [1.045, 12.533, 0.642]], "Te": [[12.9, 3.16, 7.676], [7.833, 0.482, 7.451], [2.039, 5.058, 6.934], [3.563, 14.096, 9.576], [9.651, 12.507, 10.252], [1.33, 5.575, 11.011], [5.828, 5.465, 8.253], [0.34, 3.213, 14.006], [10.517, 7.566, 1.516], [5.638, 13.807, 4.032], [13.026, 13.385, 8.446], [11.551, 5.385, 10.75], [9.476, 3.95, 6.783], [2.662, 5.774, 2.426], [4.46, 4.203, 13.074], [10.766, 9.827, 7.792], [12.473, 5.889, 4.718], [13.39, 7.689, 8.384], [12.049, 1.569, 11.68], [2.161, 11.182, 4.128], [1.434, 1.635, 9.732], [10.672, 9.13, 11.872], [4.747, 13.465, 13.275], [0.693, 13.593, 12.429], [0.566, 3.059, 4.223], [3.986, 2.034, 6.406], [5.168, 7.894, 11.835], [13.624, 6.717, 0.136], [7.61, 8.745, 9.298], [8.557, 11.455, 0.611], [1.31, 9.497, 12.446], [11.545, 3.45, 1.368], [5.789, 11.932, 9.962], [8.059, 1.984, 3.551], [4.018, 9.66, 1.088], [11.422, 0.69, 5.068], [6.21, 5.153, 4.446]]}}, "structure_relaxed_by_dft": {"cubic_cell_side_angstrom": 14.457, "positions_angstrom": {"As": [[3.09, 1.361, 1.338], [8.421, 7.544, 5.115], [12.598, 11.264, 0.243], [7.146, 8.108, 13.912], [8.77, 2.966, 10.236], [5.147, 10.593, 6.362], [6.493, 6.879, 1.525], [8.705, 11.595, 4.746]], "Ge": [[10.038, 5.688, 4.773], [2.207, 5.703, 14.31], [13.888, 7.421, 12.146], [8.199, 10.333, 11.293], [3.316, 8.001, 13.774], [0.815, 2.044, 1.907], [7.777, 4.794, 1.116], [9.976, 9.464, 5.232], [7.579, 14.069, 10.014], [10.019, 0.324, 2.881], [12.048, 11.543, 2.662], [10.588, 9.876, 14.328], [7.053, 11.185, 7.881], [5.347, 14.214, 6.792], [12.705, 11.157, 6.078], [9.387, 4.124, 2.876], [1.726, 0.87, 5.313], [3.466, 13.304, 1.402], [9.713, 12.371, 2.603], [11.552, 1.027, 1.069], [13.605, 3.711, 10.02], [2.971, 12.545, 11.661], [9.27, 12.496, 7.289], [0.297, 1.063, 7.47], [4.669, 7.894, 3.02], [3.575, 3.522, 8.807], [13.799, 0.141, 1.753], [6.786, 3.687, 6.799], [1.549, 6.801, 9.137], [10.208, 3.31, 12.298]], "Sb": [[13.578, 13.358, 4.066], [3.559, 8.592, 9.201], [10.598, 14.223, 13.319], [8.111, 8.6, 2.695], [0.188, 9.605, 7.128], [2.684, 1.756, 13.204], [7.694, 5.331, 10.664], [6.116, 11.207, 3.937], [4.262, 7.986, 6.426], [0.17, 9.574, 0.828], [1.704, 8.382, 5.062], [4.333, 3.605, 3.259], [1.92, 10.908, 8.956], [8.5, 1.497, 13.837], [12.316, 9.211, 3.954], [3.063, 12.336, 6.669], [5.887, 2.876, 0.943], [6.83, 1.649, 11.527], [9.786, 6.499, 8.971], [9.053, 6.169, 13.642], [11.333, 0.716, 8.88], [0.884, 12.766, 0.527]], "Te": [[12.77, 2.852, 7.455], [7.826, 0.601, 7.551], [2.051, 5.145, 7.179], [3.562, 14.36, 9.679], [9.7, 12.521, 10.28], [1.374, 5.517, 11.419], [5.831, 5.542, 8.529], [0.195, 3.216, 14.088], [10.513, 7.623, 1.435], [5.504, 13.952, 4.108], [13.435, 13.331, 8.356], [11.713, 5.392, 10.849], [9.513, 4.37, 7.039], [2.812, 5.92, 2.557], [4.541, 4.242, 13.333], [10.825, 9.997, 7.679], [12.51, 6.132, 4.793], [13.554, 7.672, 8.774], [12.249, 1.585, 11.519], [2.044, 11.055, 4.28], [1.443, 1.827, 9.731], [10.553, 9.005, 11.877], [4.701, 13.726, 13.476], [0.693, 13.795, 12.409], [0.572, 3.087, 4.29], [4.009, 2.106, 6.431], [5.305, 7.967, 12.012], [13.833, 6.825, 0.372], [7.553, 8.892, 9.022], [8.537, 11.52, 0.405], [1.356, 9.525, 12.652], [11.62, 3.62, 1.541], [5.793, 12.115, 10.011], [8.144, 1.961, 3.691], [4.074, 9.703, 1.165], [11.366, 0.279, 5.095], [6.26, 5.191, 4.609]]}}, "structure_as_vasp_had_left_it": {"cubic_cell_side_angstrom": 14.409, "positions_angstrom": {"As": [[3.141, 1.322, 1.337], [8.526, 7.478, 5.205], [12.608, 11.24, 0.401], [7.096, 8.178, 13.797], [8.761, 2.93, 10.372], [5.073, 10.545, 6.361], [6.517, 6.958, 1.508], [8.779, 11.398, 4.846]], "Ge": [[10.005, 5.544, 4.732], [2.13, 5.661, 14.156], [13.693, 7.426, 11.914], [8.229, 10.339, 11.343], [3.241, 7.976, 13.659], [0.847, 1.955, 1.888], [7.778, 4.871, 1.043], [10.175, 9.334, 5.392], [7.515, 14.032, 9.978], [10.004, 0.272, 2.951], [12.137, 11.397, 2.866], [10.624, 9.856, 14.376], [6.987, 11.077, 7.895], [5.359, 14.111, 6.724], [11.728, 12.409, 6.366], [9.361, 4.056, 2.781], [1.697, 0.857, 5.311], [3.584, 13.213, 1.419], [9.811, 12.248, 2.774], [11.53, 0.874, 1.09], [13.679, 3.689, 10.41], [2.952, 12.397, 11.544], [9.251, 12.376, 7.408], [0.318, 1.191, 7.488], [4.602, 7.865, 2.969], [3.647, 3.566, 8.688], [13.811, 0.014, 1.763], [6.758, 3.66, 6.669], [1.481, 6.814, 8.846], [10.045, 3.229, 12.553]], "Sb": [[13.638, 13.335, 4.188], [3.399, 8.653, 9.069], [10.596, 13.951, 13.297], [8.186, 8.584, 2.786], [14.141, 9.749, 6.712], [2.71, 1.649, 13.141], [7.655, 5.317, 10.63], [6.177, 11.079, 3.969], [4.162, 7.958, 6.333], [0.205, 9.472, 0.781], [1.592, 8.449, 4.938], [4.342, 3.54, 3.096], [1.592, 10.826, 8.706], [8.34, 1.144, 13.914], [12.407, 8.878, 3.93], [2.965, 12.326, 6.621], [5.926, 2.966, 0.755], [6.78, 1.596, 11.576], [9.8, 6.401, 8.913], [9.018, 6.264, 13.522], [11.18, 1.127, 8.993], [1.009, 12.613, 0.569]], "Te": [[12.961, 3.192, 7.738], [7.851, 0.562, 7.492], [2.086, 5.085, 6.987], [3.645, 14.262, 9.635], [9.696, 12.559, 10.264], [1.347, 5.555, 11.162], [5.836, 5.558, 8.388], [0.21, 3.117, 14.028], [10.571, 7.597, 1.495], [5.589, 13.837, 4.047], [13.214, 13.489, 8.41], [11.592, 5.323, 10.944], [9.519, 4.202, 6.998], [2.771, 5.861, 2.419], [4.47, 4.24, 13.126], [10.799, 9.988, 7.879], [12.516, 5.927, 4.625], [13.459, 7.654, 8.464], [12.127, 1.495, 11.709], [2.063, 11.11, 4.157], [1.53, 1.769, 9.744], [10.662, 9.101, 11.889], [4.709, 13.576, 13.384], [0.704, 13.683, 12.413], [0.592, 3.08, 4.226], [4.057, 2.076, 6.332], [5.204, 7.966, 11.898], [13.702, 6.764, 0.19], [7.584, 8.841, 9.098], [8.577, 11.493, 0.549], [1.287, 9.503, 12.51], [11.642, 3.481, 1.542], [5.779, 12.009, 10.047], [8.085, 1.926, 3.626], [4.052, 9.675, 1.094], [11.537, 0.71, 5.034], [6.245, 5.187, 4.489]]}}, "notes_on_the_results": {"why_null": "Values of youngs_modulus_gpa, bulk_modulus_gpa and shear_modulus_gpa that aren't known to be sound are left out."}, "run_times": ["melt and quench on a learned NEP in LAMMPS, and an anneal on PET-MAD-S 1.6, 6 runs (97 to 103 atoms): 1,076 to 1,199 s each on 4 vCPUs (AMD EPYC).", "r²SCAN+rVV10 relaxation in our DFT code, 6 runs (97 to 103 atoms): 68 to 230 s each on 8 vCPUs (AMD EPYC, Intel Xeon).", "r²SCAN optical spectrum and HSE06 levels in our DFT code, 6 runs (97 to 103 atoms): 105 to 139 s each on 16 vCPUs (AMD EPYC)."]}